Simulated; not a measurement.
{"formula": "C14H12Ag2N8S2", "space_group": "Aea2", "property": "Bader charges", "method": {"name": "r²SCAN+rVV10, with Bader's analysis of the density", "program": "our DFT code", "known_error": "In our tests on over 100 crystals, our DFT code's and VASP's mean charges of an element differed by 0.01 e in the median, and by about 0.3 e at most, in perchlorates, where our DFT code's match a calculation with all the electrons."}, "notes": ["Sites are numbered by element in the order of the structure's list, and are given only where an element's atoms differ by 0.05 e or more.", "A Bader charge is not an oxidation state: in a salt it's usually smaller, and in an alloy it also counts how the atoms share the space.", "Our own script averages the atoms' charges, and gives any maximum of the density on a bond between two like atoms of a non-metal or metalloid to those atoms.", "The remaining notes are on the crystal's structure and ground state.", "r²SCAN+rVV10 puts Cu's and Ag's filled d levels too high, so such a compound's gap is typically 0.6 to 1.1 eV too narrow, and can close."], "structure": {"cell": {"a": 12.312, "b": 21.128, "c": 6.595}, "sites": [["Ag", "8b", 0.2194, 0.2375, -0.0183], ["C", "8b", 0.0303, 0.2167, 0.3424], ["C", "8b", 0.0992, 0.4238, 0.6109], ["C", "8b", 0.1241, 0.3623, 0.553], ["C", "8b", 0.1347, 0.496, 0.1491], ["C", "8b", 0.1598, 0.059, 0.7381], ["C", "8b", 0.1953, 0.3853, 0.078], ["C", "8b", 0.2208, 0.4485, 0.1238], ["N", "8b", 0.0396, 0.4782, 0.0889], ["N", "8b", 0.0504, 0.2548, 0.8632], ["N", "8b", 0.1759, 0.4669, 0.6461], ["N", "8b", 0.2277, 0.3428, 0.5415], ["H", "8b", 0.0153, 0.4383, 0.631], ["H", "8b", 0.0614, 0.3282, 0.5173], ["H", "8b", 0.1096, 0.0952, 0.6666], ["H", "8b", 0.1115, 0.3696, 0.0712], ["H", "8b", 0.1421, 0.059, 0.9008], ["H", "8b", 0.2457, 0.0695, 0.7204], ["S", "8b", 0.1403, 0.1741, 0.3028]], "relaxed_in": "r²SCAN+rVV10", "starting_structure": "a measured one from the Crystallography Open Database"}, "values": {"mean_charges_e": {"Ag": 0.57, "C": 0.49, "N": -1.18, "H": 0.09, "S": 0.18}, "charges_of_unlike_sites_e": {"C1": 0.57, "C2": 0.57, "C3": 0.52, "C4": 0.69, "C5": -0.04, "C6": 0.57, "C7": 0.57, "N1": -0.79, "N2": -1.36, "N3": -1.26, "N4": -1.29, "H1": 0.09, "H2": 0.12, "H3": 0.07, "H4": 0.11, "H5": 0.06, "H6": 0.06}, "mean_basin_volumes_Å3": {"Ag": 21.8, "C": 9.2, "N": 15.5, "H": 6.4, "S": 26.4}}, "ground_state": {"method": "r²SCAN+rVV10", "program": "our DFT code", "energy_above_hull_meV_per_atom": 279, "magnetic_order": "none"}, "notes_on_the_results": {"notes": ["The remaining notes are on the crystal's structure and ground state.", "Its volume ends 8% smaller and its cell's c ends 6% shorter than in the measured structure from which it began."]}, "run_times": {"this_property": ["Our DFT code, r²SCAN+rVV10 single point with Bader charges (76 atoms, 48 k-points): 71 s on 16 vCPUs (AMD EPYC)."]}}